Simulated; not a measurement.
{"fragment": "CoCl2", "formula": "CoCl2", "covered_by": "Co*, 16 in the cell, or 17.6 a nm²", "face": "CoAl(110)", "about": "Part of a network of reactions for the thermal atomic layer deposition of CoAl on itself. The slab was cut from the crystal at rev-vdW-DF2's lattice (a = 2.839 Å), and is 6.2 Å thick, with its lowest 50% of atoms held and Al and Co outermost. It's the face that NiAl and RhAl have lowest in rev-vdW-DF2, and its surface energy is 5% above that of CoAl's own lowest, (210), at the middle of the film's range of chemical potentials. In rev-vdW-DF2's tests of this slab with Cl, CO and an adatom, a finer k-mesh than the energies' moved an energy of adsorption by up to 0.02 eV (0.8%), a wider cell (where the site was the same) by 0.006 eV (0.3%), and more held layers by 0.04 eV (1.9%), where the percentages are of those energies' mean size. The clean slab has no moment in rev-vdW-DF2, but r²SCAN+rVV10 has a magnetic state that is 41 meV an atom lower, which isn't used.", "method": "Plane-wave PAW DFT in our DFT code. rev-vdW-DF2 made the structures and vibrations, from starts that learned potentials proposed, and r²SCAN+rVV10, optB88-vdW and RPBE are single points on those structures. optB88-vdW is close kin to rev-vdW-DF2, so their agreement shows little. RPBE has no dispersion, so it binds large fragments too weakly, to the slab and to each other. A star marks what is adsorbed. Energies are electronic, with no zero-point energy unless they say so. PET-MAD ran with D3 dispersion. The slab is Al32Co32, with its lowest 32 atoms held, in a cell of 0.91 nm² by 25 Å, with a dipole correction. Its k-mesh is 2×2 shifted for structures and 3×3 shifted for energies, which are extrapolated from a Gaussian smearing of 0.2 eV. Each energy had a search for lower electronic states. rev-vdW-DF2's also tested for a magnet, and the other methods have spin only where it found one. In a bond or a structure the slab's atoms are marked (s) and the layer's (l), and z is from the slab's highest atom under the layer alone. Atoms count as bonded within 1.22 times the sum of their covalent radii plus 0.1 Å, and hollows of different stacking aren't told apart. Wavenumbers are with the slab held still, so by the reduced mass the stretch of a bond to one of its atoms is too low, by up to about half where that atom is much the lighter. The layer is held still too, so the stretch of a heavy atom's bond to one of its light atoms can be several times too low. The layer serves as the surface. Its atoms stay near their places in the lowest arrangement found in which all touch the slab, and none of the slab's moves by over about 1.8 Å. Each energy is taken against that layer alone. Whatever the equation names is added to the whole layer. Whether such a layer would form, or last at a process's temperature, isn't tested here.", "the_layer_alone_in_rev-vdW-DF2": {"copies_by_their_bonds": {"Co to 2 Al and 2 Co": 16}, "contacts_of_bonding_length_between_copies": {"Co–Co": 32}}, "known_errors": ["Against 9 binding energies of H, O and small molecules on Ru, Rh and Ir, derived from measurements, the mean absolute error was 0.33 eV (29% of the mean size) in rev-vdW-DF2, 0.49 (43%) in r²SCAN+rVV10, 0.33 (29%) in optB88-vdW and 0.29 (25%) in RPBE. In rev-vdW-DF2, all of them were too strong. RPBE's error is mostly that of NH₃ and two alkanes, which it binds too weakly or not at all. In rev-vdW-DF2, 7 differences between them of over 0.2 eV (0.61 on average) were 25% off, and 100% had the right sign. So rev-vdW-DF2 missed our pass mark (0.2 eV and 25%, with differences under 50% off and 85% right in sign). Trends between faces are barely tested. No measured case had a halogen, a precursor or a large ligand, or was on Mo or a compound.", "In all 26 whole reactions that were checked against tabulated enthalpies (of metal halides, carbonyls and RuO₄), all four methods put the way from the gaseous precursor to the film too far uphill, by a mean 1.6 to 1.9 eV a molecule (47% to 57% of the mean size). Their spread doesn't show this error, and how it's shared among the steps is unknown.", "That check is of clean faces. Among spectators only two values were checked, water's binding among O on Ru and CO's barrier to burning among O on Rh (with 0.44 of a layer, against the measured 0.5), and the mean absolute error was 0.18 eV (20% of the mean size) in rev-vdW-DF2, 0.33 (37%) in r²SCAN+rVV10, 0.18 (21%) in optB88-vdW and 0.27 (30%) in RPBE. These are too few for a pass.", "A lower arrangement may exist. A fragment that is no step's reactant has seldom had such a start.", "Of 161 random states and tops on covered faces, a search twice as long from another seed found one lower by over 0.1 eV for 29 (18%), by 1.12 eV at most, and only a higher one for 25. It found one for 1 of the 2 that had none.", "In 14 random cases with no spin in the narrower cells, VASP's r²SCAN+rVV10 gave the saddles' heights over their two ends within 0.008 eV of this program's on average (1.0% of their mean size), and 0.04 eV at worst."], "search": "The learned potential PET-MAD relaxed 112 starts, and then 64 changes to the lowest. The starts brought the free molecule down onto the layer, and as that could bond its centre to the surface, 48 more were docked. Another learned potential relaxed the lowest again, with more starts. DFT relaxed 5 of the proposed structures.", "reaction": "CoCl2(g) → CoCl2*", "its_energy_eV": {"covered": {"rev-vdW-DF2": -3.93, "optB88-vdW": -3.82, "RPBE": -2.42, "range": "1.51 eV, 45% of their mean size (0.11 eV without RPBE)", "signs": "agree"}}, "in_rev-vdW-DF2": {"bonded": "Co to 4 Co; Cl to 1 Co (×2)", "bonds_to_the_slab_Å": {"Co1–Co(l)": [2.26, 2.26, 2.5, 2.51], "Cl2–Co(l)": [2.27], "Cl3–Co(l)": [2.27]}, "own_bonds_Å": {"Co1–Cl2": 2.2, "Co1–Cl3": 2.2}, "bader_charge_e": -0.58, "bader_charges_e": {"Co1": 0.41, "Cl2": -0.49, "Cl3": -0.49}, "work_function_eV": {"the_layer_alone": 5.24, "with_it": 5.35}, "moment_of_the_cell_μB": {"the_layer_alone": 33.8, "with_it": 34.68}, "wavenumbers_cm-1": "49 57 78 145 163 187 193 265 342", "structure_Å": "Co1 0.00 0.00 3.52; Cl2 -1.67 1.18 4.34; Cl3 1.67 -1.18 4.34; Co(l) -1.67 1.18 2.07; Co(l) -0.94 -1.32 1.95; Co(l) 1.67 -1.18 2.07; Co(l) 0.93 1.32 1.95"}, "notes": ["So that value says nothing of the layer's effect, and isn't given."], "doubts": ["Some of these results are doubtful; see the notes after them."], "notes_on_the_results": {"doubts": ["CoCl2* has a moment, but r²SCAN+rVV10 would make the whole slab a magnet. So that method ran without spin, and its energy includes rev-vdW-DF2's change with spin, of -5.02 eV.", "CoCl2* has a moment in RPBE that differs from rev-vdW-DF2's by over 2 μB, so that energy may include the slab's own magnetism.", "On PET-MAD 48 of 112 starts of CoCl2* broke up, so it may split as it lands. Its state is only the lowest that stayed whole.", "The layer alone has a moment, but r²SCAN+rVV10 would make the whole slab a magnet. So that method ran without spin, and its energy includes rev-vdW-DF2's change with spin, of -5.00 eV.", "The layer alone has a moment in RPBE that differs from rev-vdW-DF2's by over 2 μB, so that energy may include the slab's own magnetism."]}, "run_times": ["a search for a fragment's layers with the learned potential PET-MAD (85 atoms): 2,120 s on 16 vCPUs (AMD EPYC).", "anneals by molecular dynamics, and relaxations with a learned potential, and not DFT (80 atoms): 112 s on one shared H100.", "relaxations with a learned potential, and not DFT, 2 runs (80 to 83 atoms): 1 to 10 s each on one shared H100.", "rev-vdW-DF2 relaxation of a slab in our DFT code, 9 runs (80 to 83 atoms): 128 to 279 s each on 16 vCPUs (AMD EPYC, Intel Xeon).", "rev-vdW-DF2 single point on a slab in our DFT code, with a search for lower electronic states, 6 runs (80 to 83 atoms): 42 to 337 s each on 16 vCPUs (AMD EPYC, Intel Xeon).", "a search for a fragment's poses with the learned potential PET-MAD (83 atoms): 766 s on 16 vCPUs (AMD EPYC).", "r²SCAN+rVV10 single point on a slab in our DFT code, with a search for lower electronic states, 2 runs (80 to 83 atoms): 115 to 191 s each on 16 vCPUs (AMD EPYC, Intel Xeon).", "optB88-vdW single point on a slab in our DFT code, with a search for lower electronic states, 2 runs (80 to 83 atoms): 588 to 712 s each on 16 vCPUs (Intel Xeon).", "RPBE single point on a slab in our DFT code, with a search for lower electronic states, 2 runs (80 to 83 atoms): 169 to 439 s each on 16 vCPUs (AMD EPYC, Intel Xeon).", "rev-vdW-DF2 force constants of an adsorbate by finite differences in our DFT code (83 atoms): 680 s on 16 vCPUs (Intel Xeon)."]}